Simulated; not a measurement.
{"formula": "SrGa2Al3", "space_group": "C2/m", "property": "optical response and colour of a metal", "method": {"name": "r²SCAN", "program": "dft", "known_error": "In our tests on 21 metals, its reflectance near 633 nm missed the measured one by 4 percentage points in the median, but by 19 to 28 in copper, TiN and AuAl₂, and in an earlier test by 38 in VN."}, "notes": ["The spectrum is that of independent particles, without local fields or spin–orbit coupling. The free electrons' damping isn't calculated, but taken as 0.1 eV. The transitions between bands are smeared by 0.1 eV, and their lifetimes, which would smooth peaks and dips, are left out.", "A reflectance is a flat surface's at normal incidence, and the colour is that of its mirror reflection in daylight. They and ε are means over polarisations. The film is free-standing and has that mean ε, and the sunlight is AM1.5G. The sphere is far smaller than the wavelength, and a value for a range is a mean over photon energy.", "The lowest plasmon is taken as the first energy at which ε₁ rises through zero with an ε₂ under 2, or under 5 if that zero is sharp. The strongest peak of energy loss can lie far higher. Over 8 eV ε₁ often grazes zero, so the plasmon can be many eV wide, and another zero could have counted. Its energy hasn't been tested against measurement."], "values": {"unscreened_plasma_energy_of_free_electrons_eV": 4.49, "least_unscreened_plasma_energy_over_polarisations_eV": 2.03, "polarisation_of_plasmon_and_onset": "in the direction in which the crystal conducts best", "lowest_plasmon_eV": 13.25, "interband_onset_eV": null, "reflectance_percent": {"450 nm": 66, "550 nm": 65, "633 nm": 65, "650 nm": 65}, "permittivity_at_633_nm": {"ε1": -5.4, "ε2": 31}, "interband_ε2": {"0.5 eV": 69, "0.75 eV": 49, "1 eV": 44, "1.25 eV": 43, "1.5 eV": 34, "2 eV": 30, "3 eV": 18, "5 eV": 4.0}, "plasmonic_quality_−ε1/ε2_at_633_nm": 0.17, "colour_CIELAB": {"L*": 84, "a*": 0, "b*": -1, "C*": 1}, "sunlight_absorbed_by_an_opaque_piece_percent": 34, "daylight_through_a_10_nm_film_percent": 14, "width_of_hyperbolic_range_eV": 0.0, "absorption_of_a_small_sphere_in_water_um2_per_um3": {"400 to 700 nm": 9.2, "700 to 1350 nm": 3.3}, "mean_interband_ε2_from_800_to_2500_nm": 46}, "structure": {"cell": {"a": 16.345, "b": 4.238, "c": 7.985, "beta": 115.84}, "sites": [["Sr", "4i", 0.1497, 0, 0.0609], ["Ga", "4i", 0.1959, 0, 0.6877], ["Ga", "4i", 0.4811, 0, 0.8302], ["Al", "4i", 0.0425, 0, 0.3831], ["Al", "4i", 0.3166, 0, 0.5503], ["Al", "4i", 0.4167, 0, 0.3411]], "relaxed_in": "r²SCAN", "starting_structure": "a calculated one from the Alexandria database"}, "ground_state": {"method": "r²SCAN", "program": "dft", "energy_above_hull_meV_per_atom": 77, "magnetic_order": "none"}, "notes_on_the_results": {"notes": ["The free electrons' plasma energy is 4.49 eV (6.0 along b, 4.5 at 13° from a and 2.0 at 39° from c). The plasmon is given for light polarised in the direction in which the crystal conducts best. With the transitions between bands, the lowest plasmon lies at 13.25 eV, where that polarisation's ε₁ rises through zero and ε₂, with the free electrons' part, is 0.13.", "For light polarised in the direction in which the crystal conducts best, the ε₂ of the transitions between bands is already over 1 at 0.3 eV, the lowest energy that is looked at, so no onset is given. A clear window, in which it stays under 1 just above the plasmon, is looked for only where the plasmon lies under 5 eV.", "At 633 nm, by axis, ε is −17 + 31i at 12° from a, −10 + 33i along b and 11 + 29i at 38° from c. Depending on the polarisation, the reflectance runs from 55 to 71%, a contrast of 16 points.", "The absorption of a small sphere of it in water has no strong, clear peak between 0.5 and 5 eV, but rises to 68 μm² per μm³ by 5 eV. The sphere's plasmon needs ε₁ near −3.5 and a small ε₂.", "From 0.32 eV to 2.88 eV, ε₁ is negative for one polarisation and positive for another. But to count as hyperbolic it has to be larger in size than ε₂ in both, and no such range is 0.05 eV wide. Within that stretch it comes nearest at 0.76 eV, where ε is −58 + 56i along b and 24 + 28i at 43° from c."]}, "run_times": {"this_property": ["r²SCAN single point with independent-particle optics (12 atoms, 240 k-points, 60-point k-mesh for the optics, 128 bands, k·p interpolation between the k-points): 24 s on 16 vCPUs (AMD EPYC)."]}}